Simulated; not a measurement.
{"formula": "Mg8PtSi2", "space_group": "C2/m", "property": "Bader charges", "method": {"name": "r²SCAN, with Bader's analysis of the density", "program": "our DFT code", "known_error": "In our tests on over 100 crystals, our DFT code's and VASP's mean charges of an element differed by 0.01 e in the median, and by about 0.3 e at most, in perchlorates, where our DFT code's match a calculation with all the electrons."}, "notes": ["Sites are numbered by element in the order of the structure's list, and are given only where an element's atoms differ by 0.05 e or more.", "A Bader charge is not an oxidation state: in a salt it's usually smaller, and in an alloy it also counts how the atoms share the space.", "Our own script averages the atoms' charges, and gives any maximum of the density on a bond between two like atoms of a non-metal or metalloid to those atoms.", "Electrons between the atoms, as in an electride, count as an atom's unless the density has a maximum there.", "The values leave out spin–orbit coupling."], "structure": {"cell": {"a": 15.771, "b": 4.428, "c": 6.605, "beta": 113.05}, "sites": [["Mg", "4i", 0.0922, 0, 0.4391], ["Mg", "4i", 0.1628, 0, 0.9425], ["Mg", "4i", 0.3109, 0, 0.718], ["Mg", "4i", 0.4726, 0, 0.1986], ["Pt", "2a", 0, 0, 0], ["Si", "4i", 0.321, 0, 0.3172]], "relaxed_in": "r²SCAN", "starting_structure": "a calculated one from the Alexandria database"}, "values": {"mean_charges_e": {"Mg": 1.46, "Pt": -4.96, "Si": -3.35}, "charges_of_unlike_sites_e": {"Mg1": 1.38, "Mg2": 1.52, "Mg3": 1.44, "Mg4": 1.49}, "mean_basin_volumes_Å3": {"Mg": 7.6, "Pt": 57.5, "Si": 46.9}}, "ground_state": {"method": "r²SCAN", "program": "our DFT code", "energy_above_hull_meV_per_atom": 89, "magnetic_order": "none"}, "run_times": {"this_property": ["Our DFT code, r²SCAN single point with Bader charges (11 atoms, 450 k-points): 13 s on 16 vCPUs (AMD EPYC)."]}}